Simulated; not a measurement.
{"formula": "CaLa2Y6", "space_group": "P-1", "property": "magnetic ground state among collinear orders", "method": {"name": "r²SCAN", "program": "dft", "known_error": "On metals with no moment on V to Ni or in an f shell in our tests, it told rightly whether a magnet has a net moment or is an antiferromagnet in 4 of 7, gave moments to 7 of 18 that have no magnetic order, and made weak magnets' moments several times too large. Its competing phases and elements may have used any of our builds. Put on one zero, their energies agreed within 0.13 meV per atom in nine of ten, but about one magnetic run in fifty ended in another state."}, "notes": ["The moments are spins alone, and a site's is that within a sphere whose radius is about 0.4 of its atom's shortest bond.", "A label such as La1 counts that element's sites, in the structure's order.", "r²SCAN can give a metal moments that are too large, or that the real one lacks, and can choose the wrong order."], "caution": "Some of these results are doubtful; see the notes after them.", "values": {"magnetic_order": "antiferromagnetic", "kind_of_order_is_decided_in_this_method": true, "net_moment_μB_per_formula_unit": 0.0, "site_moments_μB": {"Ca": [0.14, -0.14], "La1": [0.14, -0.14], "La2": [0.05, -0.05], "Y1": [0.4, -0.4], "Y3": [0.24, -0.24], "Y4": [0.04, -0.04], "Y5": [0.35, -0.35], "Y6": [0.26, -0.26]}, "list_of_orders": [{"order": "the ground state's order (spins opposed in all of the Y3–Y3 pairs at 3.63 Å and all of the Y1–Y5 pairs at 6.33 Å)", "energy_meV_per_magnetic_atom": -24}, {"order": "spins opposed in none of the Y3–Y3 pairs at 3.63 Å, all of the Y4–Y5 pairs at 3.63 Å, all of the Y2–Y5 pairs at 3.67 Å, none of the Y1–Y2 pairs at 3.67 Å, half of the Y2–Y4 pairs at 3.69 Å and all of the Y1–Y5 pairs at 6.33 Å", "energy_meV_per_magnetic_atom": -4.5}, {"order": "spins opposed in all of the Y1–Y5 pairs at 6.33 Å (0.3 μB on only half of the Y)", "energy_meV_per_magnetic_atom": -3.5}, {"order": "parallel spins", "energy_meV_per_magnetic_atom": 0}]}, "structure": {"cell": {"a": 7.395, "b": 9.199, "c": 9.766, "alpha": 76.77, "beta": 78.87, "gamma": 89.68}, "sites": [["Ca", "2i", 0.2131, 0.3349, 0.1438], ["La", "2i", 0.3776, 0.337, 0.4818], ["La", "2i", 0.4184, 0.9887, 0.338], ["Y", "2i", 0.0439, 0.3276, 0.8146], ["Y", "2i", 0.0821, -0.0014, 0.6691], ["Y", "2i", 0.1177, 0.667, 0.5153], ["Y", "2i", 0.2484, 0.9989, 0.9979], ["Y", "2i", 0.2823, 0.6695, 0.8511], ["Y", "2i", 0.4491, 0.6706, 0.1823]], "relaxed_in": "r²SCAN", "starting_structure": "a calculated one from the Alexandria database"}, "ground_state": {"method": "r²SCAN", "program": "dft", "energy_above_hull_meV_per_atom": 44}, "notes_on_the_results": {"notes": ["By their coarse meshes of k-points, the list's energies can be several meV off.", "Spins are opposed in all of the Y3–Y3 pairs at 3.64 Å and in none of the Y1–Y6 pairs at 3.64 Å. The spins form alternating (010) layers, 3.0 to 5.9 Å apart.", "This is the lowest state found from 48 collinear starts. The list's distances and energies, per magnetic atom, are from rougher runs with fewer k-points, on the structure relaxed from parallel spins. With the two compared states relaxed and with the full k-points, this state lies 28 meV per magnetic atom below parallel spins. The list leaves out further states, from −0.3 up. The atoms that count as magnetic here are 2/3 of the Y."]}}